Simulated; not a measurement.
{"formula": "Ca3Ir7B2", "space_group": "R-3m", "property": "optical response and colour of a metal", "method": {"name": "r²SCAN", "program": "dft", "known_error": "In our tests on 21 metals, its reflectance near 633 nm missed the measured one by 4 percentage points in the median, but by 19 to 28 in copper, TiN and AuAl₂, and in an earlier test by 38 in VN."}, "notes": ["The spectrum is that of independent particles, without local fields or spin–orbit coupling. The free electrons' damping isn't calculated, but taken as 0.1 eV. The transitions between bands are smeared by 0.1 eV, and their lifetimes, which would smooth peaks and dips, are left out.", "A reflectance is a flat surface's at normal incidence, and the colour is that of its mirror reflection in daylight. They and ε are means over polarisations. The film is free-standing and has that mean ε, and the sunlight is AM1.5G. The sphere is far smaller than the wavelength, and a value for a range is a mean over photon energy.", "The lowest plasmon is taken as the first energy at which ε₁ rises through zero with an ε₂ under 2, or under 5 if that zero is sharp. The strongest peak of energy loss can lie far higher. Over 8 eV ε₁ often grazes zero, so the plasmon can be many eV wide, and another zero could have counted. Its energy hasn't been tested against measurement."], "values": {"unscreened_plasma_energy_of_free_electrons_eV": 2.56, "least_unscreened_plasma_energy_over_polarisations_eV": 2.48, "polarisation_of_plasmon_and_onset": "none, as they are those of the mean ε", "lowest_plasmon_eV": 15.12, "interband_onset_eV": null, "reflectance_percent": {"450 nm": 61, "550 nm": 68, "633 nm": 70, "650 nm": 71}, "permittivity_at_633_nm": {"ε1": -15, "ε2": 26}, "interband_ε2": {"0.5 eV": 90, "0.75 eV": 68, "1 eV": 68, "1.25 eV": 61, "1.5 eV": 46, "2 eV": 25, "3 eV": 10, "5 eV": 6.0}, "plasmonic_quality_−ε1/ε2_at_633_nm": 0.59, "colour_CIELAB": {"L*": 86, "a*": -1, "b*": 6, "C*": 6}, "sunlight_absorbed_by_an_opaque_piece_percent": 32, "daylight_through_a_10_nm_film_percent": 20, "width_of_hyperbolic_range_eV": 0.0, "absorption_of_a_small_sphere_in_water_um2_per_um3": {"400 to 700 nm": 16, "700 to 1350 nm": 2.6}, "mean_interband_ε2_from_800_to_2500_nm": 65}, "structure": {"cell": {"a": 5.396, "c": 22.361}, "sites": [["Ca", "3a", 0, 0, 0], ["Ca", "6c", 0, 0, 0.1413], ["Ir", "3b", 0, 0, 0.5], ["Ir", "18h", 0.1658, 0.8342, 0.264], ["B", "6c", 0, 0, 0.3362]], "relaxed_in": "r²SCAN", "starting_structure": "a calculated one from the Alexandria database"}, "ground_state": {"method": "r²SCAN", "program": "dft", "energy_above_hull_meV_per_atom": 71, "magnetic_order": "none"}, "notes_on_the_results": {"notes": ["The free electrons' plasma energy is 2.56 eV (2.6 across c and 2.5 along c). The mean ε₁ first rises through zero at 0.44 eV, but with an ε₂ of 109 that is too damped to count as a plasmon. The lowest zero that is sharp, or has little loss, is the plasmon at 15.12 eV.", "The mean ε₂ of the transitions between bands is already over 1 at 0.3 eV, the lowest energy that is looked at, so no onset is given. A clear window, in which it stays under 1 just above the plasmon, is looked for only where the plasmon lies under 5 eV.", "The absorption of a small sphere of it in water has no strong, clear peak between 0.5 and 5 eV, but rises to 78 μm² per μm³ by 5 eV. The sphere's plasmon needs ε₁ near −3.5 and a small ε₂.", "From 0.96 eV to 1.39 eV, ε₁ is negative for one polarisation and positive for another, and that is the widest of several such stretches. But to count as hyperbolic it has to be larger in size than ε₂ in both, and no such range is 0.05 eV wide. Within that stretch it comes nearest at 1.11 eV, where ε is 23 + 53i across c and −39 + 89i along c."]}, "run_times": {"this_property": ["r²SCAN single point with independent-particle optics (12 atoms, 320 k-points, 185 bands, k·p interpolation between the k-points): 2.0 min on 4 vCPUs (AMD EPYC)."]}}